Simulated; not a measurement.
{"formula": "La2Pd6SnB", "space_group": "R-3m", "property": "optical response and colour of a metal", "method": {"name": "r²SCAN", "program": "dft", "known_error": "In our tests on 21 metals, its reflectance near 633 nm missed the measured one by 4 percentage points in the median, but by 19 to 28 in copper, TiN and AuAl₂, and in an earlier test by 38 in VN."}, "notes": ["The spectrum is that of independent particles, without local fields or spin–orbit coupling. The free electrons' damping isn't calculated, but taken as 0.1 eV. The transitions between bands are smeared by 0.1 eV, and their lifetimes, which would smooth peaks and dips, are left out.", "A reflectance is a flat surface's at normal incidence, and the colour is that of its mirror reflection in daylight. They and ε are means over polarisations. The film is free-standing and has that mean ε, and the sunlight is AM1.5G. The sphere is far smaller than the wavelength, and a value for a range is a mean over photon energy.", "r²SCAN misplaces the f levels of La, so the transitions from or to them are unreliable.", "The lowest plasmon is taken as the first energy at which ε₁ rises through zero with an ε₂ under 2, or under 5 if that zero is sharp. The strongest peak of energy loss can lie far higher. Over 8 eV ε₁ often grazes zero, so the plasmon can be many eV wide, and another zero could have counted. Its energy hasn't been tested against measurement."], "structure": {"cell": {"a": 5.807, "c": 20.012}, "sites": [["La", "6c", 0, 0, 0.2674], ["Pd", "18h", 0.1637, 0.8363, 0.1072], ["Sn", "3a", 0, 0, 0], ["B", "3b", 0, 0, 0.5]], "relaxed_in": "r²SCAN", "starting_structure": "a calculated one from the Alexandria database"}, "values": {"unscreened_plasma_energy_of_free_electrons_eV": 2.87, "least_unscreened_plasma_energy_over_polarisations_eV": 2.31, "polarisation_of_plasmon_and_onset": "along c", "lowest_plasmon_eV": 10.54, "interband_onset_eV": null, "reflectance_percent": {"450 nm": 42, "550 nm": 49, "633 nm": 47, "650 nm": 48}, "permittivity_at_633_nm": {"ε1": 1.4, "ε2": 15}, "interband_ε2": {"0.5 eV": 55, "0.75 eV": 28, "1 eV": 30, "1.25 eV": 25, "1.5 eV": 17, "2 eV": 15, "3 eV": 9.7, "5 eV": 7.9}, "colour_CIELAB": {"L*": 75, "a*": -2, "b*": 7, "C*": 7}, "sunlight_absorbed_by_an_opaque_piece_percent": 47, "daylight_through_a_10_nm_film_percent": 31, "width_of_hyperbolic_range_eV": 0.0, "absorption_of_a_small_sphere_in_water_um2_per_um3": {"400 to 700 nm": 19, "700 to 1350 nm": 7.1}, "mean_interband_ε2_from_800_to_2500_nm": 28}, "ground_state": {"method": "r²SCAN", "program": "dft", "energy_above_hull_meV_per_atom": 55, "magnetic_order": "none"}, "notes_on_the_results": {"notes": ["The free electrons' plasma energy is 2.87 eV (2.3 across c and 3.7 along c). The plasmon is given for light polarised along c, where the crystal conducts best. That polarisation's ε₁ first rises through zero at 1.51 eV, but with an ε₂ of 11 that is too damped to count as a plasmon. The lowest zero that is sharp, or has little loss, is the plasmon at 10.54 eV.", "For light polarised along c, the ε₂ of the transitions between bands is already over 1 at 0.3 eV, the lowest energy that is looked at, so no onset is given. A clear window, in which it stays under 1 just above the plasmon, is looked for only where the plasmon lies under 5 eV.", "At 633 nm, depending on the polarisation, it reflects 50% across c and 41% along c, a contrast of 9 points.", "The absorption of a small sphere of it in water has no strong, clear peak between 0.5 and 5 eV, but rises to 60 μm² per μm³ by 5 eV. The sphere's plasmon needs ε₁ near −3.5 and a small ε₂.", "From 0.67 eV to 1.15 eV, ε₁ is negative for one polarisation and positive for another, and that is the widest of several such stretches. But to count as hyperbolic it has to be larger in size than ε₂ in both, and no such range is 0.05 eV wide. Within that stretch it comes nearest at 0.88 eV, where ε is 11 + 34i across c and −20 + 16i along c."]}, "run_times": {"this_property": ["r²SCAN single point with independent-particle optics (10 atoms, 320 k-points, 185 bands, k·p interpolation between the k-points): 3.2 min on 4 vCPUs (Intel Xeon)."]}}